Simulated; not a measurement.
{"formula": "Ce2AcUO8", "space_group": "Pmmm", "property": "refractive index and optical absorption", "method": {"name": "r²SCAN+U by independent particles, moved to HSE06's gap, without excitons, local fields, phonons or spin–orbit coupling", "program": "dft", "known_error": "We have no test on magnets, and in our tests on 54 other crystals with direct gaps over 1.2 eV, it missed the refractive index measured below the gap by 3% on average."}, "notes": ["Spin–orbit coupling, which is left out, splits a partly filled f shell, and may change the gap and this spectrum markedly.", "The onsets share the error of HSE06's gap. We have no test on such magnets, and in our tests on four magnetic dioxides of actinides HSE06 missed the measured gap by 0.3 eV on average.", "The remaining notes are on the crystal's structure and ground state.", "The ground state's moments on uranium are the spins alone, without the orbital moments that spin–orbit coupling brings. The real moments on uranium, and their order, may be quite different, or they may vanish.", "In our tests on UO₂, CeO₂ and CeF₃, the gap in r²SCAN+U was about 1 to 3 eV too narrow (against the measured gaps in Chen and Kaltsoyannis, J. Phys. Chem. C 126, 11426, 2022; Lukens et al., Chemical Science, 2023; and Itoh et al., Journal of Luminescence, 2009).", "With spin–orbit coupling a gap in r²SCAN+U is usually too narrow, so it needn't be nearer the real one than the gap without.", "r²SCAN+U can choose the wrong magnetic order, or give one to a crystal that really has none."], "values": {"refractive_index_at_long_wavelengths": 2.3, "electronic_permittivity": 5.31, "refractive_index_at_589_nm": 2.49, "refractive_index_at_589_nm_by_polarisation": {"along a": 2.38, "along b": 2.52, "along c": 2.57}, "birefringence_at_long_wavelengths": 0.174, "birefringence_at_589_nm": 0.19, "abbe_number": null, "onset_of_direct_absorption_at_1_per_μm_eV": 2.25, "onset_above_band_gap_eV": 0.12, "onset_of_direct_absorption_at_10_per_μm_eV": 2.43, "direct_absorption_at_589_nm_per_μm": 0, "efficiency_of_an_ideal_solar_cell_0.5_μm_thick_by_direct_absorption_percent": 12.1}, "structure": {"cell": {"a": 4.041, "b": 5.512, "c": 7.615}, "sites": [["Ce", "2q", 0, 0, 0.2553], ["Ac", "1f", 0.5, 0.5, 0], ["U", "1h", 0.5, 0.5, 0.5], ["O", "2m", 0, 0.2286, 0], ["O", "2n", 0, 0.2613, 0.5], ["O", "4v", 0.5, 0.2472, 0.2788]], "relaxed_in": "r²SCAN+U (U = 1 eV on Ce and 1 eV on uranium)", "starting_structure": "a calculated one from the Alexandria database"}, "ground_state": {"method": "r²SCAN+U", "program": "dft", "energy_above_hull_meV_per_atom": 49, "magnetic_order": "antiferromagnetic"}, "notes_on_the_results": {"notes": ["Every transition is moved up by 1.35 eV, which makes the least direct gap 2.22 eV, as in HSE06. The band gap in HSE06 is 2.12 eV, and without phonons nothing is absorbed between the two.", "The transition across r²SCAN+U's least direct gap is forbidden or nearly so: its Kane energy 2|p|²/m is under 0.01 eV. No transition at that point up to 3.0 eV higher has a mean Kane energy of 1 eV.", "Some polarisation reaches 1 per μm at 2.23 eV, and at 2.31 eV all of them do, a spread of 0.08 eV. By axis, it is first reached at 2.24 eV along a, 2.31 eV along b and 2.23 eV along c.", "Up to 9 eV, the mean ε₂, smoothed by 0.1 eV, has peaks of 1.7 at 2.5 eV, 5.0 at 4.2 eV and 4.5 at 5.6 eV.", "The mean index doesn't rise from 656 nm to 486, where it is 2.43 and 2.27, so it has no Abbe number.", "Sunlight (AM1.5G) offers 12.0 mA/cm² above the band gap of 2.12 eV, of which a film 500 nm thick on a mirror, with no reflection at its front, absorbs 7.2 by direct transitions. With only the radiative loss of a perfect absorber with that gap, a film's efficiency would be 12.1%. That is as uncertain as the absorption near the edge.", "The shift exceeds the gap that it corrects, so the strength of the absorption near the edge is uncertain. Where that absorption is strong, the index is uncertain too, even at long wavelengths. In a magnet one shift for all transitions is crude, and those within an ion's own shell, which colour many such crystals, are missing. With uranium, spin–orbit coupling could lower the edge by anything from almost nothing to about 1.2 eV, and no value from this spectrum is corrected for that. If p, d or f levels of uranium form a band edge, spin–orbit coupling mixes them, which can brighten a weak or forbidden transition, though not one that parity forbids, and can shrink the spread between polarisations. r²SCAN+U misplaces the f levels of Ce and uranium, so the transitions from or to them are unreliable."]}, "run_times": {"this_property": ["HSE06 single point with band energies, 2 runs (24 atoms, 16 k-points, bands at 1 k-point, spin-polarised): 2.2 to 2.9 min each on 32 vCPUs (Intel Xeon).", "PBEsol+U single point, 2 runs (24 atoms, 9 k-points, spin-polarised): 18 to 25 s each on 4 vCPUs (AMD EPYC).", "PBEsol+U search for the lowest filling of the orbitals (24 atoms, 9 k-points, spin-polarised, light settings): 96 s on 4 vCPUs (AMD EPYC).", "r²SCAN+U single point with independent-particle optics, 2 runs (24 atoms, 128 k-points, spin-polarised): 59 s (1 k-point for the optics, 127 empty bands) and 19 min (169 empty bands, k·p interpolation between the k-points) on 16 vCPUs.", "Together these used 8.2 vCPU-hours."]}}